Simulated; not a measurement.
{"formula": "Ag3Au8In", "space_group": "P2/m", "property": "Mössbauer parameters", "of": {"nucleus": "197Au"}, "method": {"name": "r²SCAN", "program": "dft", "known_error": "Those of linear gold(I) were 11 to 38% too small, and those of square-planar gold(III) up to 1.9 mm/s off, most of all where the measured one is near zero."}, "notes": ["Spin–orbit coupling is left out, which can move the gradients at and beside Au and In. In our tests it moved some heavy elements' by next to nothing, and Bi's in Bi₂Se₃ by over half."], "caution": "Some of these results are doubtful; see the notes after them.", "structure": {"cell": {"a": 5.081, "b": 5.874, "c": 7.133, "beta": 90.28}, "sites": [["Ag", "1a", 0, 0, 0], ["Ag", "2m", 0.3351, 0, 0.3327], ["Au", "2j", 0.5, 0.2474, 0], ["Au", "2n", 0.3323, 0.5, 0.3353], ["Au", "4o", 0.1662, 0.2467, 0.6662], ["In", "1b", 0, 0.5, 0]], "relaxed_in": "r²SCAN", "starting_structure": "a calculated one from the Alexandria database"}, "values": {"sites": {"Au1": {"isomer_shift_mm_per_s": null, "quadrupole_splitting_mm_per_s": 0.71, "Vzz_1e21_V_per_m2": 6.51, "asymmetry": 0.43, "Vzz_axis": "at 62° to its shortest bond (to Ag)"}, "Au2": {"isomer_shift_mm_per_s": null, "quadrupole_splitting_mm_per_s": -0.36, "Vzz_1e21_V_per_m2": -3.38, "asymmetry": 0.31, "Vzz_axis": "at 90° to its shortest bond (to Au)"}, "Au3": {"isomer_shift_mm_per_s": null, "quadrupole_splitting_mm_per_s": 0.59, "Vzz_1e21_V_per_m2": 5.42, "asymmetry": 0.4, "Vzz_axis": "at 65° to its shortest bond (to Au)"}}}, "ground_state": {"method": "r²SCAN", "program": "dft", "energy_above_hull_meV_per_atom": 13, "magnetic_order": "none"}, "notes_on_the_results": {"notes": ["The parameters are for atoms at rest. Velocities are for the γ ray of 77.3 keV. The splitting has the sign of eQVzz, for the ground level's tabulated quadrupole moment Q of +547 mb (Stone, IAEA, INDC(NDS)-0833, 2021). A site's number counts its element's sites in the structure's order.", "At Au1 the isomer shift comes out as +0.39 mm/s.", "At Au1, a coarser mesh of k-points changes the quadrupole splitting by 0.04 mm/s.", "At Au2 the isomer shift comes out as −0.29 mm/s.", "At Au3 the isomer shift comes out as +0.08 mm/s.", "At Au3, a coarser mesh of k-points changes the quadrupole splitting by 0.03 mm/s.", "By Löwdin's projections in the DFT code, Au1's d orbitals hold 9.76 electrons, and dxy + dx²−y² − (dxz + dyz)/2 − dz² is +0.02, with z along the axis of Vzz; Au2's d orbitals hold 9.77 electrons, and dxy + dx²−y² − (dxz + dyz)/2 − dz² is −0.01, with z along the axis of Vzz; Au3's d orbitals hold 9.77 electrons, and dxy + dx²−y² − (dxz + dyz)/2 − dz² is +0.01, with z along the axis of Vzz. These counts move charge from anions to cations, so they compare only between sites with like neighbours, and to about 0.03 electron. A positive imbalance makes Vzz more positive, but uneven p orbitals, which aren't counted, often outweigh it.", "The isomer shift is against a source in Pt, from the density at the nucleus by a straight line that is fitted to the measured shifts of 12 sites. It misses those by nearly a fifth of their range, so the shift isn't given as a value."]}, "run_times": {"this_property": ["r²SCAN single point with electric field gradients (12 atoms, 864 k-points): 32 s on 16 vCPUs (Intel Xeon).", "r²SCAN single point with electric field gradients on a coarser k-mesh as a check (12 atoms, 420 k-points): 1.8 min on 4 vCPUs (Intel Xeon).", "r²SCAN single point (12 atoms, 420 k-points): 35 s on 16 vCPUs (AMD EPYC).", "Together these used 25 vCPU-minutes."]}}